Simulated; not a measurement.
{"material": "monolayer Bi₂Se₃ on Al(111)", "family": "contacts to monolayer semiconductors", "design": {"channel": "Bi2Se3", "contact": "Al", "face": null}, "system": "monolayer Bi₂Se₃ on Al(111)", "channel": "Bi₂Se₃", "contact": "Al", "contact_structure": "fcc", "contact_face": "(111)", "method": "One unstrained sheet on a slab of the contact, relaxed in r²SCAN+rVV10 by our DFT code, with 0.1 eV of Gaussian smearing, from a structure that the learned potential PET-MAD had chosen and relaxed. The Fermi level and the electrostatic potential are from r²SCAN+rVV10 single points in our DFT code. The work of separation is from r²SCAN+rVV10 single points on the whole and its two parts, in our DFT code. The free sheet's HSE06 band edges, from our DFT code, with spin–orbit shifts from HSE06 runs with and without the coupling in our DFT code, are placed by the electrostatic potential at the sheet's innermost atoms. The values are the cells' weighted mean. The sheet can shift the work function even of this contact's underside, so that is taken from a single point on each bare slab, with the contact's atoms left in place, in r²SCAN+rVV10 in our DFT code. The change in the vacuum level is counted from that bare underside too, so it includes any change that the sheet makes by moving the contact's top atoms. The check against measurements used spin–orbit shifts from r²SCAN+rVV10 in VASP, and wasn't repeated with the shifts that are used here.", "check_against_measurements": {"summary": "Against published spectra of 18 monolayers on clean conductors (such as those of Bruix et al.), hole barriers were 0.20 eV off (root mean square, and 0.64 at worst), and the change from one channel to another 0.13 eV off, while three monolayer transistors' electron barriers (Xing et al. and Liu et al.) were 0.16 to 0.63 eV under the calculated ones. The change from one contact to another is much less sure: in those spectra it was 0.23 eV off, no better than predicting no change (0.20), and in devices, mostly of thicker flakes that were calculated as one sheet, it was 0.34 eV off against 0.42, a gain that rests on one laboratory's series, with only 5 of 14 large calculated changes measured at half their size or more. One more measured contact gave no result, as its relaxation didn't settle. A later comparison, with one spectrum each of MoSSe, WSSe, PtTe₂, phosphorene, arsenene and PbI₂ (such as that of Sakano et al.), was worse: their hole barriers were 0.38 eV off (0.73 for phosphorene), and a change of channel 0.41 eV, against 0.73 for predicting none. Beyond those, only the dichalcogenides of Mo and W, PtSe₂, InSe and GaSe were compared. The other properties, the metallic compounds and most of the other contacts weren't.", "properties": {"electron barrier": {"bar": "missed, with an error of 0.23 eV in a change of contact in spectra, against 0.20 for predicting no change, though it met the bar in devices and, over all the spectra, for a change of channel", "least_change_taken_as_resolved": "0.45 eV"}, "hole barrier": {"bar": "missed, with an error of 0.23 eV in a change of contact in spectra, against 0.20 for predicting no change, though it met the bar in devices and, over all the spectra, for a change of channel", "least_change_taken_as_resolved": "0.45 eV"}}, "failed": {"a barrier's change between two contacts, against spectra": "an error in a change of 0.23 eV, against a bar of 0.40 and 0.20 for predicting no change, though it beat that against devices"}}, "limits": "This is an ideal, clean and static contact to an undoped sheet, unlike a metal that is evaporated straight onto one. The free sheet's edges are moved rigidly, which leaves out the contact's screening of the gap and the mixing of their states. Barriers read from transistors can be far lower. Only pure Fe, Co and Ni have spin, and no charge density wave is looked for, though a contact's free top layer can relax into one. A thin slab's work function and the change in its vacuum level swing with its thickness, and the sheet can settle differently on each slab. Here the two slabs' changes are 0.08 eV apart (1.9% of the work function).", "caution": "Some of these results are doubtful; see the notes after them.", "definitions": "The electron barrier is the sheet's conduction edge less the Fermi level, and the hole barrier the Fermi level less its valence edge. The spacing is between the two facing planes of atoms. The work of separation parts the two without letting either relax.", "free_sheet": {"structure": "quintuple layer", "lattice_A": [4.129, 4.129], "ionisation_energy_eV": 6.283, "electron_affinity_eV": 5.511}, "values": {"electron_barrier_eV": -0.976, "hole_barrier_eV": 1.748, "work_function_of_slab_underside_eV": 4.146, "vacuum_level_change_on_adding_sheet_eV": 0.454, "rigid_work_of_separation_J_per_m2": 0.506, "spacing_between_outer_planes_A": 2.833}, "cells": [{"contact_thickness": "4 planes", "contact_strains": [-0.0239, -0.0239], "area_A2": 59.07, "weight": 0.5, "values": {"electron_barrier_eV": -0.999, "hole_barrier_eV": 1.771, "work_function_of_slab_underside_eV": 4.173, "vacuum_level_change_on_adding_sheet_eV": 0.414, "rigid_work_of_separation_J_per_m2": 0.512, "spacing_between_outer_planes_A": 2.773}, "largest_force_eV_per_A": 0.009, "structure_from_learned_potential": {"cell_A": [[8.259, 0.0, 0.0], [-4.129, 7.152, 0.0], [0.0, 0.0, 30.911]], "symbols": ["Bi", "Bi", "Se", "Se", "Se", "Bi", "Bi", "Se", "Se", "Se", "Bi", "Bi", "Se", "Se", "Se", "Bi", "Bi", "Se", "Se", "Se", "Al", "Al", "Al", "Al", "Al", "Al", "Al", "Al", "Al", "Al", "Al", "Al", "Al", "Al", "Al", "Al", "Al", "Al", "Al", "Al", "Al", "Al", "Al", "Al", "Al", "Al", "Al", "Al", "Al", "Al", "Al", "Al", "Al", "Al", "Al", "Al"], "positions_A": [[4.131, 3.095, 22.332], [6.254, 4.251, 18.466], [4.137, 5.458, 20.281], [4.139, 3.047, 16.891], [6.18, 4.287, 23.9], [2.077, 6.654, 22.347], [4.135, 7.921, 18.422], [2.106, 9.067, 20.356], [2.032, 6.687, 16.855], [4.134, 7.834, 23.91], [8.261, 3.081, 22.369], [10.275, 4.25, 18.459], [8.266, 5.433, 20.368], [8.264, 3.078, 16.584], [10.346, 4.287, 23.902], [6.184, 6.655, 22.346], [8.265, 7.849, 18.521], [6.165, 9.067, 20.355], [6.241, 6.687, 16.857], [8.264, 7.846, 23.877], [5.504, 0.01, 14.273], [4.124, 2.396, 14.297], [2.745, 0.008, 14.274], [2.753, 4.775, 14.018], [1.383, 2.384, 14.103], [-0.006, 0.002, 14.012], [-0.004, 4.795, 14.066], [6.864, 2.384, 14.099], [5.497, 4.775, 14.018], [2.753, 6.358, 11.728], [5.506, 1.589, 11.728], [0.0, 6.358, 11.728], [4.13, 3.974, 11.728], [2.753, 1.589, 11.728], [-2.753, 6.358, 11.728], [1.376, 3.974, 11.728], [0.0, 1.589, 11.728], [-1.376, 3.974, 11.728], [4.13, 5.563, 9.367], [6.882, 0.795, 9.367], [1.376, 5.563, 9.367], [5.506, 3.179, 9.367], [4.13, 0.795, 9.367], [-1.376, 5.563, 9.367], [2.753, 3.179, 9.367], [1.376, 0.795, 9.367], [0.0, 3.179, 9.367], [-2.753, 4.768, 7.0], [-4.13, 7.152, 7.0], [2.753, 4.768, 7.0], [-1.376, 2.384, 7.0], [5.506, 0.0, 7.0], [0.0, 4.768, 7.0], [4.13, 2.384, 7.0], [2.753, 0.0, 7.0], [1.376, 2.384, 7.0]]}, "structure_after_dft": {"cell_A": [[8.259, 0.0, 0.0], [-4.129, 7.152, 0.0], [0.0, 0.0, 30.911]], "symbols": ["Bi", "Bi", "Se", "Se", "Se", "Bi", "Bi", "Se", "Se", "Se", "Bi", "Bi", "Se", "Se", "Se", "Bi", "Bi", "Se", "Se", "Se", "Al", "Al", "Al", "Al", "Al", "Al", "Al", "Al", "Al", "Al", "Al", "Al", "Al", "Al", "Al", "Al", "Al", "Al", "Al", "Al", "Al", "Al", "Al", "Al", "Al", "Al", "Al", "Al", "Al", "Al", "Al", "Al", "Al", "Al", "Al", "Al"], "positions_A": [[4.134, 3.095, 22.345], [6.222, 4.27, 18.484], [4.135, 5.469, 20.364], [4.134, 3.061, 16.854], [6.192, 4.285, 23.9], [2.075, 6.662, 22.35], [4.134, 7.883, 18.475], [2.083, 9.06, 20.382], [2.045, 6.684, 16.84], [4.134, 7.85, 23.903], [8.263, 3.089, 22.362], [10.304, 4.27, 18.482], [8.263, 5.457, 20.384], [8.266, 3.081, 16.794], [10.334, 4.285, 23.901], [6.193, 6.662, 22.35], [8.264, 7.855, 18.495], [6.185, 9.06, 20.382], [6.223, 6.684, 16.841], [8.264, 7.855, 23.887], [5.509, -0.003, 14.145], [4.129, 2.386, 14.156], [2.749, -0.002, 14.145], [2.752, 4.766, 14.005], [1.379, 2.382, 14.032], [-0.0, 0.001, 14.003], [-0.001, 4.774, 14.012], [6.878, 2.382, 14.029], [5.506, 4.766, 14.005], [2.753, 6.358, 11.704], [5.506, 1.589, 11.704], [0.0, 6.358, 11.704], [4.13, 3.974, 11.704], [2.753, 1.589, 11.704], [-2.753, 6.358, 11.704], [1.376, 3.974, 11.704], [0.0, 1.589, 11.704], [-1.376, 3.974, 11.704], [4.13, 5.563, 9.387], [6.882, 0.795, 9.387], [1.376, 5.563, 9.387], [5.506, 3.179, 9.387], [4.13, 0.795, 9.387], [-1.376, 5.563, 9.387], [2.753, 3.179, 9.387], [1.376, 0.795, 9.387], [0.0, 3.179, 9.387], [-2.753, 4.768, 7.05], [-4.13, 7.152, 7.05], [2.753, 4.768, 7.05], [-1.376, 2.384, 7.05], [5.506, 0.0, 7.05], [0.0, 4.768, 7.05], [4.13, 2.384, 7.05], [2.753, 0.0, 7.05], [1.376, 2.384, 7.05]]}}, {"contact_thickness": "5 planes", "contact_strains": [-0.0239, -0.0239], "area_A2": 59.07, "weight": 0.5, "values": {"electron_barrier_eV": -0.953, "hole_barrier_eV": 1.725, "work_function_of_slab_underside_eV": 4.119, "vacuum_level_change_on_adding_sheet_eV": 0.493, "rigid_work_of_separation_J_per_m2": 0.5, "spacing_between_outer_planes_A": 2.892}, "largest_force_eV_per_A": 0.02, "structure_from_learned_potential": {"cell_A": [[8.259, 0.0, 0.0], [-4.129, 7.152, 0.0], [0.0, 0.0, 33.262]], "symbols": ["Bi", "Bi", "Se", "Se", "Se", "Bi", "Bi", "Se", "Se", "Se", "Bi", "Bi", "Se", "Se", "Se", "Bi", "Bi", "Se", "Se", "Se", "Al", "Al", "Al", "Al", "Al", "Al", "Al", "Al", "Al", "Al", "Al", "Al", "Al", "Al", "Al", "Al", "Al", "Al", "Al", "Al", "Al", "Al", "Al", "Al", "Al", "Al", "Al", "Al", "Al", "Al", "Al", "Al", "Al", "Al", "Al", "Al", "Al", "Al", "Al", "Al", "Al", "Al", "Al", "Al", "Al"], "positions_A": [[0.633, 6.687, 24.705], [2.712, 7.882, 20.873], [0.617, 9.097, 22.714], [0.692, 6.721, 19.208], [2.708, 7.883, 26.236], [-1.422, 10.268, 24.72], [0.599, 11.436, 20.824], [-1.415, 12.616, 22.719], [-1.424, 10.266, 18.971], [0.662, 11.471, 26.256], [4.783, 6.687, 24.698], [6.842, 7.946, 20.793], [4.813, 9.098, 22.709], [4.743, 6.717, 19.219], [6.84, 7.868, 26.262], [2.708, 10.28, 24.694], [4.829, 11.436, 20.807], [2.709, 12.649, 22.645], [2.716, 10.228, 19.238], [4.76, 11.471, 26.26], [5.496, 0.008, 16.628], [4.137, 2.383, 16.433], [2.743, 0.005, 16.361], [2.746, 4.794, 16.421], [1.357, 2.387, 16.456], [-0.005, 0.011, 16.637], [-0.012, 4.777, 16.366], [6.876, 2.397, 16.652], [5.502, 4.778, 16.368], [2.753, 6.358, 14.078], [5.506, 1.589, 14.078], [0.0, 6.358, 14.078], [4.13, 3.974, 14.078], [2.753, 1.589, 14.078], [-2.753, 6.358, 14.078], [1.376, 3.974, 14.078], [0.0, 1.589, 14.078], [-1.376, 3.974, 14.078], [4.13, 5.563, 11.727], [6.882, 0.795, 11.727], [1.376, 5.563, 11.727], [5.506, 3.179, 11.727], [4.13, 0.795, 11.727], [-1.376, 5.563, 11.727], [2.753, 3.179, 11.727], [1.376, 0.795, 11.727], [0.0, 3.179, 11.727], [-2.753, 4.768, 9.366], [-4.13, 7.152, 9.366], [2.753, 4.768, 9.366], [-1.376, 2.384, 9.366], [5.506, 0.0, 9.366], [0.0, 4.768, 9.366], [4.13, 2.384, 9.366], [2.753, 0.0, 9.366], [1.376, 2.384, 9.366], [-1.376, 3.974, 7.0], [-2.753, 6.358, 7.0], [4.13, 3.974, 7.0], [0.0, 1.589, 7.0], [2.753, 6.358, 7.0], [1.376, 3.974, 7.0], [5.506, 1.589, 7.0], [0.0, 6.358, 7.0], [2.753, 1.589, 7.0]]}, "structure_after_dft": {"cell_A": [[8.259, 0.0, 0.0], [-4.129, 7.152, 0.0], [0.0, 0.0, 33.262]], "symbols": ["Bi", "Bi", "Se", "Se", "Se", "Bi", "Bi", "Se", "Se", "Se", "Bi", "Bi", "Se", "Se", "Se", "Bi", "Bi", "Se", "Se", "Se", "Al", "Al", "Al", "Al", "Al", "Al", "Al", "Al", "Al", "Al", "Al", "Al", "Al", "Al", "Al", "Al", "Al", "Al", "Al", "Al", "Al", "Al", "Al", "Al", "Al", "Al", "Al", "Al", "Al", "Al", "Al", "Al", "Al", "Al", "Al", "Al", "Al", "Al", "Al", "Al", "Al", "Al", "Al", "Al", "Al"], "positions_A": [[0.643, 6.695, 24.81], [2.71, 7.887, 20.928], [0.636, 9.088, 22.839], [0.669, 6.711, 19.294], [2.71, 7.888, 26.352], [-1.418, 10.272, 24.806], [0.635, 11.459, 20.936], [-1.417, 12.644, 22.839], [-1.422, 10.27, 19.303], [0.65, 11.467, 26.356], [4.779, 6.695, 24.807], [6.841, 7.902, 20.931], [4.787, 9.088, 22.839], [4.754, 6.712, 19.297], [6.841, 7.884, 26.358], [2.711, 10.276, 24.807], [4.789, 11.46, 20.932], [2.71, 12.655, 22.84], [2.713, 10.247, 19.299], [4.772, 11.467, 26.357], [5.504, -0.001, 16.49], [4.133, 2.382, 16.365], [2.752, 0.003, 16.35], [2.753, 4.772, 16.362], [1.373, 2.383, 16.374], [0.002, -0.001, 16.502], [0.001, 4.766, 16.351], [6.882, 2.387, 16.511], [5.504, 4.767, 16.35], [2.753, 6.358, 14.027], [5.506, 1.589, 14.027], [0.0, 6.358, 14.027], [4.13, 3.974, 14.027], [2.753, 1.589, 14.027], [-2.753, 6.358, 14.027], [1.376, 3.974, 14.027], [0.0, 1.589, 14.027], [-1.376, 3.974, 14.027], [4.13, 5.563, 11.678], [6.882, 0.795, 11.678], [1.376, 5.563, 11.678], [5.506, 3.179, 11.678], [4.13, 0.795, 11.678], [-1.376, 5.563, 11.678], [2.753, 3.179, 11.678], [1.376, 0.795, 11.678], [0.0, 3.179, 11.678], [-2.753, 4.768, 9.324], [-4.13, 7.152, 9.324], [2.753, 4.768, 9.324], [-1.376, 2.384, 9.324], [5.506, 0.0, 9.324], [0.0, 4.768, 9.324], [4.13, 2.384, 9.324], [2.753, 0.0, 9.324], [1.376, 2.384, 9.324], [-1.376, 3.974, 6.959], [-2.753, 6.358, 6.959], [4.13, 3.974, 6.959], [0.0, 1.589, 6.959], [2.753, 6.358, 6.959], [1.376, 3.974, 6.959], [5.506, 1.589, 6.959], [0.0, 6.358, 6.959], [2.753, 1.589, 6.959]]}}], "notes_on_the_results": {"notes": ["in the slab's own method the sheet's conduction edge lies at −0.47 eV from the Fermi level, so with 0.1 eV of smearing electrons enter that band and hold the Fermi level there; the electron barrier uses HSE06's edge with its spin–orbit shift, which lies at −0.51 eV from that one", "a negative electron barrier means that there is none, and its size is overstated, by up to 0.51 eV, since in the slab's own method, which has no spin–orbit coupling, that band begins to fill so much later"]}, "run_times": ["starting structure from the learned potential PET-MAD, 2 runs (56 to 65 atoms): 54 to 57 s each on 16 vCPUs (AMD EPYC).", "r²SCAN+rVV10 relaxation in our DFT code, 2 runs (56 to 65 atoms): 163 to 953 s each on 16 vCPUs (AMD EPYC, Intel Xeon).", "r²SCAN+rVV10 single point in our DFT code, 2 runs (56 to 65 atoms): 87 to 126 s each on 16 vCPUs (AMD EPYC).", "r²SCAN+rVV10 single points on the whole and its two parts in our DFT code, 2 runs (56 to 65 atoms): 102 to 107 s each on 16 vCPUs (AMD EPYC).", "single point in r²SCAN+rVV10, in our DFT code (36 atoms): 42 s on 8 vCPUs (Intel Xeon).", "single point in r²SCAN+rVV10, in our DFT code (45 atoms): 21 s on 16 vCPUs (AMD EPYC).", "HSE06 run on the free sheet of Bi₂Se₃ for its spin–orbit shifts, without the coupling, started from r²SCAN, in our DFT code (5 atoms): 58 s on 16 vCPUs (Intel Xeon).", "HSE06 run on the free sheet of Bi₂Se₃ for its spin–orbit shifts, with the coupling, started from r²SCAN, in our DFT code (5 atoms): 725 s on 16 vCPUs (Intel Xeon)."]}